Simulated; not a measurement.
{"formula": "PbBe2(PO4)2", "space_group": "P2_1/c", "property": "refractive index and optical absorption", "method": {"name": "r²SCAN by independent particles, moved to HSE06's gap, without excitons, local fields, phonons or spin–orbit coupling", "program": "dft", "known_error": "In our tests on 54 crystals with direct gaps over 1.2 eV, it missed the refractive index measured below the gap by 3% on average, while Abbe numbers were about a quarter too high, and absorption near the edge was often only half the measured."}, "notes": ["If p, d or f levels of Pb form a band edge, spin–orbit coupling mixes them, which can brighten a weak or forbidden transition, though not one that parity forbids.", "The onsets share the error of HSE06's gap. In our tests on 56 compounds of Tl, Pb or Bi, HSE06 without spin–orbit coupling missed the measured gap by 0.5 eV on average, and was usually too wide.", "Coordinates of k are in the reciprocal axes of the conventional cell.", "The remaining notes are on the crystal's structure and ground state.", "The gap in r²SCAN is typically 20 to 30% too narrow, by our tests.", "With spin–orbit coupling a gap in r²SCAN is usually too narrow, so it needn't be nearer the real one than the gap without."], "caution": "Some of these results are doubtful; see the notes after them.", "values": {"refractive_index_at_long_wavelengths": 1.72, "electronic_permittivity": 2.96, "refractive_index_at_589_nm": 1.74, "refractive_index_at_589_nm_by_polarisation": {"at 14° from c": 1.73, "along b": 1.74, "at 14° from a": 1.75}, "birefringence_at_long_wavelengths": 0.016, "birefringence_at_589_nm": 0.016, "abbe_number": 52, "onset_of_direct_absorption_at_1_per_μm_eV": 6.33, "onset_above_band_gap_eV": 0.15, "onset_of_direct_absorption_at_10_per_μm_eV": 6.48, "direct_absorption_at_589_nm_per_μm": 0, "efficiency_of_an_ideal_solar_cell_0.5_μm_thick_by_direct_absorption_percent": 0.0}, "structure": {"cell": {"a": 8.082, "b": 9.048, "c": 8.42, "beta": 90.11}, "sites": [["Pb", "4e", 0.2437, 0.0924, 0.3941], ["Be", "4e", 0.0717, 0.0825, 0.7736], ["Be", "4e", 0.4241, 0.6932, 0.4349], ["P", "4e", 0.0658, 0.6958, 0.4317], ["P", "4e", 0.4364, 0.0871, 0.7692], ["O", "4e", 0.0181, 0.5871, 0.2977], ["O", "4e", 0.0473, 0.6442, 0.8688], ["O", "4e", 0.0618, 0.1794, 0.9331], ["O", "4e", 0.2389, 0.6669, 0.4934], ["O", "4e", 0.2587, 0.1014, 0.701], ["O", "4e", 0.4443, 0.1842, 0.9177], ["O", "4e", 0.4457, 0.6405, 0.8623], ["O", "4e", 0.4846, 0.5729, 0.3029]], "relaxed_in": "r²SCAN", "starting_structure": "a calculated one from the Materials Project"}, "ground_state": {"method": "r²SCAN", "program": "dft", "energy_above_hull_meV_per_atom": 0, "magnetic_order": "none"}, "notes_on_the_results": {"notes": ["Every transition is moved up by 1.00 eV, which makes the least direct gap 6.26 eV, as in HSE06. The band gap in HSE06 is 6.18 eV, and without phonons nothing is absorbed between the two.", "The transition across r²SCAN's least direct gap, at a point near k = (0.4, 0.06, −0.01), is weak: its Kane energy 2|p|²/m is 0.01 eV, as a mean over polarisations. The first transition at that point whose mean Kane energy is 1 eV or more lies 0.91 eV higher.", "The polarisations' onsets lie close together: their spread, from where one reaches 1 per μm to where all do, is 0.06 eV.", "Up to 13 eV, the mean ε₂, smoothed by 0.1 eV, has peaks of 4.2 at 8.0 eV, 3.1 at 8.9 eV and 3.5 at 12.6 eV.", "Spin–orbit coupling, which is left out, narrows the least direct gap by 0.64 eV, and may move the onsets by as much.", "The remaining notes are on the crystal's structure and ground state.", "The ground state's band edges weren't searched for again with spin–orbit coupling, so its gap with that may be too wide."]}, "run_times": {"this_property": ["HSE06 single point with band energies (52 atoms, 8 k-points, bands at 6 k-points): 41 s on 16 vCPUs (AMD EPYC).", "r²SCAN single point with independent-particle optics (52 atoms, 36 k-points, 291 bands, k·p interpolation between the k-points): 1.7 min on 16 vCPUs (Intel Xeon).", "r²SCAN single point with independent-particle optics (52 atoms, 36 k-points, 1 k-point for the optics, 91 empty bands): 28 s on 16 vCPUs (AMD EPYC).", "Together these used 45 vCPU-minutes."]}}